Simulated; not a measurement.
{"formula": "Ag3MnCl2F6", "space_group": "C2/m", "property": "band gap", "method": {"name": "HSE06, without phonons or spin–orbit coupling", "program": "dft", "known_error": "In our tests on 44 magnetic insulators of 3d metals, HSE06 missed the measured gap, mostly an edge of absorption, by 0.7 eV on average, and was usually too wide."}, "notes": ["Whether the gap is direct is judged in the zone of the magnetic cell, which is twice as large as the crystal's primitive cell and folds its bands.", "HSE06 can hold up moments and open a false gap in a compound that is really a metal, as many with one d electron or a mixed valence are.", "The remaining notes are on the crystal's structure and ground state.", "r²SCAN+U can choose the wrong magnetic order, or give one to a crystal that really has none."], "caution": "The crystal's structure or ground state is in some doubt; see the notes after the results.", "structure": {"cell": {"a": 12.62, "b": 6.351, "c": 4.723, "beta": 91.96}, "sites": [["Ag", "2a", 0, 0, 0], ["Ag", "4f", 0.25, 0.25, 0.5], ["Mn", "2d", 0, 0.5, 0.5], ["Cl", "4i", 0.1858, 0, 0.858], ["F", "4i", 0.3815, 0, 0.2748], ["F", "8j", 0.0614, 0.2938, 0.2915]], "relaxed_in": "r²SCAN+U (U = 1.7 eV on Mn)", "starting_structure": "a calculated one from the Alexandria database"}, "values": {"band_gap_eV": 0.05, "gap_type": "direct", "least_direct_gap_eV": 0.05, "sizes_of_the_largest_moments_within_atomic_spheres_μB": {"Mn": 2.54, "Ag": 0.39, "Cl": 0.12}}, "ground_state": {"method": "r²SCAN+U", "program": "dft", "energy_above_hull_meV_per_atom": 0, "band_gap_eV": 0.0, "magnetic_order": "antiferromagnetic", "kind_of_order_is_decided_in_this_method": false}, "notes_on_the_results": {"notes": ["The remaining notes are on the crystal's structure and ground state.", "The magnetic order is undecided, since the lowest states are too close to rank with confidence.", "In its magnetic order, a distortion strains the crystal by up to 0.5% and shifts atoms by up to 0.01 Å, which is averaged out in the structure that is given.", "The ground state's Fermi level lies about 0.4 eV below a gap of about 1.4 eV, with 2 holes between them for every 24 atoms.", "The crystal comes out as a metal with its U, which suits insulators: a U favours moments, and an order of charges or orbitals that would open a gap can be missed."]}, "run_times": {"this_property": ["HSE06 single point with band energies, 3 runs (24 atoms, 48 k-points, bands at 7 k-points, spin-polarised): 2.6 to 3.5 min each on 32 vCPUs (Intel Xeon), summing to 8.9 min.", "PBEsol+U single point, 6 runs (24 atoms, 8 k-points, spin-polarised): 30 to 36 s each on 4 vCPUs (Intel Xeon), summing to 3.2 min.", "PBEsol+U search for the lowest filling of the orbitals (24 atoms, 8 k-points, spin-polarised, light settings): 26 s on 4 vCPUs (Intel Xeon).", "Together these used 5.0 vCPU-hours."]}}